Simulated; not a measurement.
{"formula": "C12H30N4O4", "space_group": "P-1", "property": "spin–orbit splittings at the band edges", "method": {"name": "r²SCAN with spin–orbit coupling", "program": "dft", "known_error": "In our tests on 11 semiconductors with no atom heavier than tellurium, r²SCAN's split-off energies were typically 5% under the measured ones (in Carrier and Wei, arXiv:cond-mat/0403409), while its gaps are usually too narrow, and its spin splittings have had only one test against measurement (Sakano et al., arXiv:1205.3005)."}, "notes": ["The bands, and so the gap, were made self-consistent with spin–orbit coupling, with no atom moved.", "The crystal has an inversion, which with time reversal keeps every level twofold, so no band's spins are split.", "Coordinates of k are in the reciprocal axes of the conventional cell.", "The remaining notes are on the crystal's structure and ground state.", "In a crystal of molecules, the gap in r²SCAN+rVV10 was typically 35 to 45% narrower than by G₀W₀ in our tests."], "values": {"r²SCAN_gap_without_the_coupling_eV": 6.02, "r²SCAN_gap_with_the_coupling_eV": 6.02, "valence_top_at": "near k = (0.42, 0.33, −0.5)", "conduction_bottom_at": "zone-boundary point k = (0, 0, 0.5)", "valence_spin_splitting_meV": 0, "valence_spin_splitting_coefficient_α_eV_Å": 0, "conduction_spin_splitting_meV": 0, "conduction_spin_splitting_coefficient_α_eV_Å": 0}, "structure": {"cell": {"a": 5.107, "b": 7.256, "c": 10.709, "alpha": 97.44, "beta": 95.41, "gamma": 103.64}, "sites": [["C", "2i", 0.0092, 0.2496, 0.0959], ["C", "2i", 0.0885, 0.4487, 0.7919], ["C", "2i", 0.1077, 0.9467, 0.9848], ["C", "2i", 0.2058, 0.6425, 0.8758], ["C", "2i", 0.3057, 0.3455, 0.7613], ["C", "2i", 0.4258, 0.212, 0.4129], ["H", "2i", 0.0173, 0.5305, 0.2971], ["H", "2i", 0.0633, 0.6426, 0.1617], ["H", "2i", 0.1156, 0.2323, 0.1857], ["H", "2i", 0.1633, 0.3363, 0.0479], ["H", "2i", 0.184, 0.2046, 0.5895], ["H", "2i", 0.2207, 0.9319, 0.0738], ["H", "2i", 0.1553, 0.7363, 0.5772], ["H", "2i", 0.1807, 0.9572, 0.3289], ["H", "2i", 0.2575, 0.0335, 0.9348], ["H", "2i", 0.3109, 0.6222, 0.9653], ["H", "2i", 0.2843, 0.5484, 0.509], ["H", "2i", 0.3615, 0.7309, 0.8297], ["H", "2i", 0.3989, 0.3079, 0.8476], ["H", "2i", 0.4672, 0.4385, 0.7209], ["H", "2i", 0.4698, 0.0296, 0.6675], ["O", "2i", 0.1968, 0.1692, 0.6751], ["O", "2i", 0.2317, 0.2819, 0.4446], ["N", "2i", 0.3159, 0.687, 0.5519], ["N", "2i", 0.3769, 0.0364, 0.3444]], "relaxed_in": "r²SCAN+rVV10", "starting_structure": "a measured one from the Crystallography Open Database"}, "ground_state": {"method": "r²SCAN+rVV10", "program": "dft", "energy_above_hull_meV_per_atom": 61, "magnetic_order": "none"}, "notes_on_the_results": {"notes": ["Without the coupling, neither edge is a threefold level that lies clear of the other bands, so no split-off energy is given.", "The remaining notes are on the crystal's structure and ground state.", "Its volume ends 8% smaller than in the measured structure from which it began. The calculation leaves out thermal and zero-point expansion."]}, "run_times": {"this_property": ["r²SCAN single point, 2 runs (50 atoms): 8 s (30 k-points) and 19 s (120 k-points) on 16 vCPUs (AMD EPYC).", "r²SCAN single point with band energies, 4 runs (50 atoms, 30 k-points): from 8 s (bands at 15 k-points) to 15 s (bands at 132 k-points) on 16 vCPUs (AMD EPYC), summing to 46 s.", "r²SCAN+SOC single point with band energies (50 atoms, 30 k-points, with a search for the band edges over many further k-points): 21 s on 16 vCPUs (AMD EPYC).", "Together these used 25 vCPU-minutes."]}}